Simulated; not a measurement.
{"formula": "LuB2", "space_group": "P6/mmm", "property": "relaxed structure and ground state", "method": {"name": "r²SCAN+D4", "program": "dft", "in_general": "The crystal is relaxed with density functional theory in a plane-wave PAW code, using r²SCAN+D4, with spin. That is r²SCAN, a meta-GGA functional, with the D4 correction for dispersion forces. DFT starts from a learned potential's guess (PET-MAD or PET-OMat) where that lies near the starting structure, and from the starting structure too where the guess goes far. A few collinear magnetic orders are tried wherever a moment survives, and the relaxation keeps the starting symmetry unless such an order lowers it. All this is at 0 K, for perfectly ordered crystals, without zero-point energy, spin–orbit coupling or a Hubbard U. D4 adds an attraction between pairs of atoms, whose strength goes by their elements, their numbers of neighbours and their estimated charges, and a term for triples. For many elements the pairs' strength can change abruptly with the number of neighbours, which put steps of up to 40 meV per atom in the energies of their measured crystals as we scaled the cells. Such steps turned up with Be, Na, Mg, K, Ca, Cr, Mn, Fe, Co, Ni, Rb, Sr, Tc, Ru, Pd, In, Sn, Cs, Ba, Eu, Re, Os, Tl and Pb, though seldom with some of them. Smaller ones, of up to about 7 meV per atom, also turned up with some of the other elements, most often Mo and W."}, "values": {"volume_Å3_per_atom": 11.01, "density_g_per_cm3": 9.89, "formation_energy_eV_per_atom": -0.803, "band_gap_eV": 0.0, "magnetic_order": "none"}, "structure": {"cell": {"a": 3.222, "c": 3.674}, "sites": [["Lu", "1a", 0, 0, 0], ["B", "2d", "1/3", "2/3", 0.5]], "relaxed_in": "r²SCAN+D4", "starting_structure": "a measured one from the Crystallography Open Database", "before_relaxation": {"space_group": "P6/mmm", "cell": {"a": 3.244, "c": 3.706}, "sites": [["Lu", "1a", 0, 0, 0], ["B", "2d", "1/3", "2/3", 0.5]]}}, "measured": ["Measured at an unlisted temperature: a = 3.244 Å and c = 3.706 Å (High Temperatures-High Pressures 22, 453, 1990; COD 1510749). The relaxed volume is 2.2% smaller."], "notes_on_the_results": {"notes": ["Relaxed LuB₂: space group P6/mmm, 3 atoms in the primitive cell, 11.01 Å³ per atom, 9.89 g/cm³", "Neighbours: Lu has 12 B at 2.61 Å and 6 Lu at 3.22 Å. B has 3 B at 1.86 Å and 6 Lu at 2.61 Å.", "Formation energy: −0.803 eV per atom, from hcp Lu (space group P6_3/mmc, ferromagnetic in r²SCAN+D4, unlike the real metal; the moments lower it by about 25 meV per atom) and α-rhombohedral B (space group R-3m).", "Magnetism: no moments. No lower state came from starting with parallel spins.", "Band gap (r²SCAN+D4): none, so it is a metal. The density of states at the Fermi level, averaged over about 0.1 eV, is 0.26 per eV per atom."]}, "run_times": {"this_calculation": ["r²SCAN+D4 single point, 4 runs (3 atoms): from 3 s (294 k-points, spin-polarised) to 9 s (1,210 k-points, light settings) on 4 vCPUs, summing to 21 s.", "r²SCAN+D4 relaxation (3 atoms, 1,440 k-points, 5 steps): 5 s on 4 vCPUs (AMD EPYC).", "r²SCAN+D4 relaxation (3 atoms, 7,938 k-points, 4 steps): 6 s on 16 vCPUs (AMD EPYC).", "r²SCAN+D4 single point with band energies (3 atoms, 1,584 k-points, bands at 448 k-points): 14 s on 4 vCPUs (Intel Xeon).", "Together these used 4.3 vCPU-minutes."]}}